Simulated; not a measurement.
{"formula": "K2TlAsCl6", "space_group": "R3", "property": "spin–orbit splittings at the band edges", "method": {"name": "r²SCAN with spin–orbit coupling", "program": "dft", "known_error": "In our tests on 11 semiconductors with no atom heavier than tellurium, r²SCAN's split-off energies were typically 5% under the measured ones (in Carrier and Wei, arXiv:cond-mat/0403409), while its gaps are usually too narrow, and its spin splittings have had only one test against measurement (Sakano et al., arXiv:1205.3005)."}, "notes": ["The bands, and so the gap, were made self-consistent with spin–orbit coupling, with no atom moved.", "Coordinates of k are in the reciprocal axes of the conventional cell.", "The remaining notes are on the crystal's structure and ground state.", "Without spin–orbit coupling, the gap in r²SCAN+rVV10 of a halide of Tl or Pb is typically about 10% too narrow.", "With spin–orbit coupling a gap in r²SCAN+rVV10 is usually too narrow, so it needn't be nearer the real one than the gap without."], "structure": {"cell": {"a": 7.562, "c": 18.417}, "sites": [["K", "3a", 0, 0, 0], ["K", "3a", 0, 0, 0.4885], ["Tl", "3a", 0, 0, 0.2153], ["As", "3a", 0, 0, 0.708], ["Cl", "9b", 0.0316, 0.4169, 0.4495], ["Cl", "9b", 0.0888, 0.702, 0.2941]], "relaxed_in": "r²SCAN+rVV10", "starting_structure": "a calculated one from the Alexandria database"}, "values": {"r²SCAN_gap_without_the_coupling_eV": 2.41, "r²SCAN_gap_with_the_coupling_eV": 2.05, "valence_top_at": "Γ", "conduction_bottom_at": "near k = (0.02, 0.02, 0)", "valence_spin_splitting_meV": 0, "valence_spin_splitting_coefficient_α_eV_Å": 0.08, "conduction_split_off_energy_eV": 0.53, "conduction_spin_splitting_meV": 40, "conduction_spin_splitting_coefficient_α_eV_Å": 0.59}, "ground_state": {"method": "r²SCAN+rVV10", "program": "dft", "energy_above_hull_meV_per_atom": 48, "magnetic_order": "none"}, "notes_on_the_results": {"notes": ["Without the coupling, the conduction edge at Γ has three levels within 187 meV. With it, the second pair of levels there lies 494 meV higher than the first, and the third 595 meV higher. That fits one threefold level which the crystal field has split, with a split-off energy of 526 meV, though the levels' orbitals weren't examined.", "Without the coupling, the valence edge isn't a threefold level that lies clear of the other bands, so it gets no split-off energy.", "Spins at the valence edge: the band's two branches lie within 1 meV of each other. Near Γ they part by 2αk, with a linear coefficient α of 0.08 eV Å across [0 0 1] and next to nothing along it. The spins circle round the point at right angles to k, in Rashba's pattern. Their component along any one axis makes up at most 50% of their squared length, with each direction of k weighted by its splitting squared. Rashba's pattern makes up 94% of the spins' squared length, with the same weights.", "Spins at the conduction edge: the band's two branches lie 40 meV apart. The edge lies 0.035 Å⁻¹ from Γ, where time reversal makes them meet, and 9.7 meV lower than the band there. Near Γ they part by 2αk, with a linear coefficient α of 0.59 eV Å across [0 0 1] and 0.18 along it. The spins mix Rashba's pattern with a radial one. Their component along any one axis makes up at most 36% of their squared length, with each direction of k weighted by its splitting squared. Rashba's pattern makes up 61% of the spins' squared length, with the same weights."]}, "run_times": {"this_property": ["r²SCAN single point, 2 runs (10 atoms): 10 s (3×3×3 k-mesh) and 15 s (5×5×5 k-mesh) on 4 vCPUs (Intel Xeon).", "r²SCAN single point with band energies, 2 runs (10 atoms, 3×3×3 k-mesh): 10 s (bands at 3 k-points) and 23 s (bands at 40 k-points) on 4 vCPUs (Intel Xeon).", "r²SCAN+SOC single point with band energies (10 atoms, 3×3×3 k-mesh, with a search for the band edges over many further k-points): 33 s on 16 vCPUs (Intel Xeon).", "Together these used 13 vCPU-minutes."]}}